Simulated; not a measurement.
{"reaction": "[VOCl₂(OH)(H₂O)]⁻ + H₂O + H⁺ + e⁻ ⇌ [VCl₂(OH)₂(H₂O)₂]⁻", "what": "Reduction of V(IV) with 2 × chloride, at a net charge of −1, to V(III), with a proton for each electron", "ligand": {"name": "chloride", "as_a_neutral_molecule": "HCl", "SMILES_without_its_movable_protons,_and_with_its_donors_numbered": "[Cl-:1]"}, "about": "An equilibrium in water at 25 °C and infinite dilution, of the sort that decides what wet etches, cleans and polishes dissolve and keep in solution. A complex here has one central atom, and is given in its lowest form found, with whatever number of bound waters that has. Ions and ligands are crossed to fill series, so many of these species would really precipitate, polymerise or react further, or form too slowly to be seen, and none of that is considered.", "series": ["Reduction of M(IV) with 2 × chloride, at a net charge of −1, to M(III), with a proton for each electron", "Reduction of V(IV) with 2 × L, at a net charge of −1, to V(III), with a proton for each electron", "Reduction of V(IV) with n × chloride, at a net charge of +1 − n, to V(III), with a proton for each electron", "Reduction of V(IV) with 2 × chloride, at a net charge of q, to V(III), with a proton for each electron"], "method": {"solvent": "There are two models of the water, both inside a continuum. The fuller one gives each solute 12 explicit outer waters, beyond any that are bound to its centre. The other has no outer waters. The continuum has no hydrogen bonds, and hydrates small or highly charged ions too weakly, so without outer waters a reaction that neutralises charge is often too favourable by many powers of ten.", "structures": "The learned potential OrbMol-v2, with a cheap continuum and corrections from DFT, searched the number of bound waters, the donors, the protons' places, the shape and the conformation. The lowest forms were then relaxed in B3LYP-D4 by PySCF, in C-PCM water with SMD's radii, with def2-SVP on H to F, def2-TZVP on heavier atoms (less the main groups' f functions), and diffuse functions on N, chalcogens and halogens. They were ranked by their free energy in ωB97M-V, the main method, less 8 kJ/mol for each bound water, which is our estimate of its gain from outer waters. The lowest was given outer waters, as were any close second and any likely form with one or two more bound waters, which may last only among outer ones. The lowest of those was then taken, by that method and the potential's vibrations, or by DFT's own where those were in doubt. It's used in every method. The model with no outer waters uses the form from which that cluster was begun, which needn't be its own lowest. Except under its clusters, a species is described below as it is with no outer waters.", "outer_waters": "The learned potential searched about 250 arrangements of the outer waters on that form, and B3LYP-D4 relaxed the whole of the likeliest cluster in which the solute keeps its protons and ligands. Its vibrations are from one-sided differences of DFT's forces, less the potential's estimate of their anharmonic error. A solute X has the chemical potential of X(H₂O)₁₂, less that of (H₂O)₁₂ at a twelfth of the liquid's concentration. One minimum so stands for the liquid's many arrangements. Bound waters may come off as it relaxes, which leaves more than 12 outer ones, and those further ones are subtracted at water's own chemical potential. The solute's conformation isn't searched again among the waters, so it may keep an inner hydrogen bond that they would really open. A free ligand, or an ion with only water's ligands, usually has the mean of two or three independent searches. Any CCSD(T) value with outer waters is ωB97M-V's, plus what CCSD(T) changes in the reaction without them, in which each proton is for this counted as H₃O⁺ less H₂O. There is none if a species has another form among the waters.", "free_energies": "All methods share the terms for nuclear motion: a rigid rotor with B3LYP-D4's unscaled harmonic vibrations, from differences of its forces, with Grimme's free-rotor entropy for modes under about 100 cm⁻¹. Small imaginary wavenumbers, which waters' nearly free turns often give, count as real. The terms include the spin's multiplicity and the symmetry number, which for a complex and its clusters is that of its donors on the nearest ideal polyhedron, halved if it's chiral and its ligand isn't. A linear complex has the whole molecule's, if that is larger. Other forms, conformers and orbital degeneracy aren't counted. Solutes are at 1 mol/L, and water is the pure liquid.", "stand_ins": "So it searched again, with a closed-shell element standing in for the centre, for the forms and outer waters of [VOCl₂(OH)(H₂O)]⁻, and for the forms and outer waters of [VCl₂(OH)₂(H₂O)₂]⁻. DFT relaxed both results with the real element, and the second was taken if it was clearly lower or a new form.", "energies": "Final energies are single points by PySCF, in the def2-TZVPD basis with density fitting, in SMD's continuum of water at 25 °C, with SMD18's radii for Br and I and at least 2 Å for each metal. Elements past Kr have def2's scalar-relativistic core potentials, and there is no other relativity, no spin–orbit coupling and no counterpoise correction. The second continuum is C-PCM, with 1.2 times the van der Waals radii (1.32 Å for H, and at least 2.4 Å for metals) and no surface tensions. The values in a vacuum are on the same structures. There most ions with two or more negative charges don't bind their last electrons, which only the basis holds in. Open shells are unrestricted. Several fillings of the centre's open shell were tried where its levels lie close.", "water": "With outer waters, a water molecule's chemical potential is the step from (H₂O)₁₂ to (H₂O)₁₃, by the means of about 16 searches of each. Without them, it's that of one molecule in the continuum, at 55.34 mol/L.", "electrons": "The electron is at the standard hydrogen electrode, with H₂ gas at 1 bar calculated in the same method.", "properties": "Charges, spins and Wiberg's bond orders are of ωB97M-V's orbitals in SMD, in intrinsic atomic orbitals that are built on the free atoms' Hartree–Fock orbitals. The frontier levels are that calculation's too, where the lowest empty one is often a diffuse state, and the dipole is about the centre of mass.", "tests": "Of 464 species that were searched again with twice the starts, 13 came out over 14 kJ/mol lower with outer waters, which is 2.5 powers of ten in a constant, and 13 as much higher. The largest fall was 25 kJ/mol. Of 925 searches of outer waters on ions that had several, 1 ended over 25 kJ/mol above their middle one, or the lower of two. Such a stray is left out, but wouldn't be noticed in a complex with a ligand, which nearly always has only one. In 189 reactions with no outer waters, ωB97M-V/def2-QZVPPD was 2.9 kJ/mol from the main method on average (4.2% of their free energies' mean size). In 189 reactions with no outer waters, ωB97M-V by Psi4 was 0.9 kJ/mol from the main method on average (1.3% of their free energies' mean size).", "runs": "The runs below include those on rival forms, whose warnings needn't apply to the forms that are used."}, "results": [{"model": "with 12 outer waters", "equation": "[VOCl₂(OH)(H₂O)]⁻ + H₂O + H⁺ + e⁻ ⇌ [VCl₂(OH)₂(H₂O)₂]⁻", "known_error": "Against 76 potentials that were measured, or follow from measured constants, ωB97M-V's values with 12 outer waters were 0.20 V off on average (34% of their mean size), with a mean error of +0.12. The other methods' average misses were: PBE0-D3(BJ) 0.19, r²SCAN-D4 0.31, CCSD(T) 0.08 (on 12). Between like-charged cases that differ only in the ion or the ligand, the 104 changes were off by 35% of their measured mean size, and 96% of the 83 of 0.2 V or more had the right sign. Within one oxidation state, the 46 changes were off by 14% of their measured mean size, and 100% of the 35 of 0.2 V or more had the right sign. The check of ωB97M-V, whose marks were 0.3 V, 50% and 85%, was passed. For the 6 with this case's charges, the mean error was +0.17, with a standard deviation of 0.39. For the 3 with this ion, the mean error was +0.43. For the 6 with this ligand, the mean error was +0.02, with a standard deviation of 0.19.", "scatter": "Independent searches of one solute's outer waters scatter by about 6 kJ/mol, which here is a standard deviation of about 0.08 in the value.", "standard potential against the hydrogen electrode, in V": {"ωB97M-V": 0.67, "PBE0-D3(BJ)": 0.47, "r²SCAN-D4": 0.12}, "agreement": "The 3 methods agree in sign, and span 0.55, or 82% of ωB97M-V's value. They share the structures and the model of the water, whose errors aren't in that spread."}, {"model": "with no outer waters", "equation": "[VOCl₂(OH)(H₂O)]⁻ + H₂O + H⁺ + e⁻ ⇌ [VCl₂(OH)₂(H₂O)₂]⁻", "known_error": "Against 76 potentials that were measured, or follow from measured constants, ωB97M-V's values with no outer waters were 0.47 V off on average (83% of their mean size), with a mean error of +0.43. The other methods' average misses were: PBE0-D3(BJ) 0.36, r²SCAN-D4 0.27, LC-ωPBE-D3(BJ) 0.44, CCSD(T) 0.29 (on 12). Between like-charged cases that differ only in the ion or the ligand, the 104 changes were off by 29% of their measured mean size, and 99% of the 83 of 0.2 V or more had the right sign. Within one oxidation state, the 46 changes were off by 18% of their measured mean size, and 100% of the 35 of 0.2 V or more had the right sign. The check of ωB97M-V, whose marks were 0.3 V, 50% and 85%, was missed. For the 6 with this case's charges, the mean error was +0.29, with a standard deviation of 0.45. For the 3 with this ion, the mean error was +0.51. For the 6 with this ligand, the mean error was +0.51, with a standard deviation of 0.38.", "standard potential against the hydrogen electrode, in V": {"ωB97M-V": 0.33, "PBE0-D3(BJ)": 0.15, "r²SCAN-D4": -0.24, "LC-ωPBE-D3(BJ)": 0.27}, "agreement": "The 4 methods differ in sign, and span 0.57, or 173% of ωB97M-V's value. They share the structures and the model of the water, whose errors aren't in that spread.", "in_another_continuum": {"ωB97M-V in C-PCM": 0.33}}], "change_per_unit_of_pH_V": -0.059, "free_energy's_parts_kJ_per_mol, with H₂ as the reductant": {"ωB97M-V energy in a vacuum": -67.2, "ωB97M-V SMD solvation": -21.5, "B3LYP-D4 nuclear motion, with spin and symmetry": 56.7, "total with no outer waters": -32.0, "ωB97M-V change to the model with outer waters": -32.5, "total with 12 outer waters": -64.5}, "species": [{"species": "[VOCl₂(OH)(H₂O)]⁻", "spin": "doublet", "spins_tried": ["doublet"], "ωB97M-V_⟨S²⟩": 0.763, "coordination_number": 5, "shape": "distorted trigonal bipyramidal", "opposite_each_other": ["Cl and H₂O"], "bonds_to_the_centre": [{"donor": "Cl", "B3LYP-D4_lengths_Å": [2.354, 2.371], "ωB97M-V_bond_orders": [0.53, 0.54]}, {"donor": "O", "B3LYP-D4_lengths_Å": [1.601], "ωB97M-V_bond_orders": [1.95]}, {"donor": "OH", "B3LYP-D4_lengths_Å": [1.877], "ωB97M-V_bond_orders": [0.68]}, {"donor": "H₂O", "B3LYP-D4_lengths_Å": [2.131], "ωB97M-V_bond_orders": [0.27]}], "ωB97M-V_charges_e": {"V": 1.27, "Cl, on average": -0.63, "H₂O": 0.15, "OH": -0.54, "O": -0.62}, "ωB97M-V_spin_on_the_centre": 1.11, "most_positive_proton": {"on": "O", "ωB97M-V_charge_e": 0.435, "B3LYP-D4_bond_length_Å": 0.973}, "ωB97M-V_levels_eV": {"highest filled": -9.272, "lowest empty": 0.67}, "ωB97M-V_dipole_D": 7.72, "ωB97M-V_SMD_solvation_energy_kJ_per_mol": -263.7, "B3LYP-D4_zero_point_energy_kJ_per_mol": 113.7, "symmetry_number": 0.5, "searched": {"relaxations by the learned potential": 264, "constitutions ranked by DFT": 11, "forms that DFT began to relax": 12}, "other_forms": [{"form": "[VOCl₂(OH)(H₂O)₂]⁻", "spin": "doublet", "shape": "octahedral", "donors": {"Cl": 2, "OH": 1, "H₂O": 2, "O": 1}, "free_energy_above_it_with_no_outer_waters_kJ_per_mol": {"ωB97M-V": 12.4, "PBE0-D3(BJ)": 18.3, "r²SCAN-D4": 13.6, "LC-ωPBE-D3(BJ)": 16.5}}, {"form": "[VOCl₂(OH)]⁻", "spin": "doublet", "shape": "tetrahedral", "donors": {"Cl": 2, "O": 1, "OH": 1}, "free_energy_above_it_with_no_outer_waters_kJ_per_mol": {"ωB97M-V": 17.2, "PBE0-D3(BJ)": 12.1, "r²SCAN-D4": 16.5, "LC-ωPBE-D3(BJ)": 14.4}}], "B3LYP-D4_harmonic_wavenumbers_cm⁻¹": "68 137 155 177 179 220 227 252 279 326 339 385 447 581 627 736 999 1559 3729 3782 3806", "B3LYP-D4_atoms_Å": "V 0.000 0.000 0.000; Cl 1.818 0.383 -1.446; Cl -0.871 -1.685 -1.423; O 1.244 0.984 1.423; O -0.225 -1.161 1.458; O -1.121 1.137 -0.120; H 2.142 1.193 1.116; H 1.344 0.478 2.247; H -0.724 -1.962 1.238", "forms_compared_with_outer_waters": {"about": "Each is from its own search, and as DFT left it. Their free energies are by ωB97M-V and the learned potential's vibrations, and are unsure by about 10 kJ/mol. ", "forms": [{"form": "[VOCl₂(OH)(H₂O)]⁻", "spin": "doublet", "shape": "trigonal bipyramidal", "donors": {"Cl": 2, "H₂O": 1, "OH": 1, "O": 1}, "free_energy_kJ_per_mol": 0}, {"form": "[VOCl₂(OH)(H₂O)₂]⁻", "spin": "doublet", "shape": "octahedral", "donors": {"Cl": 2, "OH": 1, "H₂O": 2, "O": 1}, "free_energy_kJ_per_mol": 5}]}, "its_clusters_with_outer_waters": [{"hydrogen_bonds_given_to_the_outer_waters": 3, "hydrogen_bonds_taken_from_them": 5, "ωB97M-V_charge_on_them_e": -0.08, "B3LYP-D4_bonds_to_the_centre_Å": {"Cl": [2.382, 2.42], "O": [1.592], "OH": [1.902], "H₂O": [2.043]}, "ωB97M-V_chemical_potential_less_that_with_no_outer_waters_kJ_per_mol": -3.1}], "the_first_cluster's_B3LYP-D4_atoms_Å": "V 0.000 0.000 0.000; Cl 1.020 1.218 -1.774; Cl -0.359 -1.837 -1.534; O 1.012 1.304 1.204; O 0.520 -1.274 1.313; O -1.498 0.502 0.201; H 1.758 1.895 0.903; H 1.259 0.956 2.103; H 0.184 -2.190 1.216; O -0.170 -4.036 0.857; H -0.411 -3.721 -0.032; H 0.770 -4.324 0.761; O 2.898 3.608 3.405; H 3.521 4.326 3.589; H 3.010 3.419 2.447; O 3.121 -1.981 0.829; H 3.368 -1.502 0.000; H 2.188 -1.695 1.008; O 2.524 -4.628 0.523; H 2.930 -5.117 1.255; H 2.840 -3.695 0.628; O 3.102 2.873 0.730; H 3.885 2.272 0.579; H 3.078 3.485 -0.020; O 4.295 -0.422 2.690; H 4.936 -0.888 3.248; H 3.945 -1.101 2.053; O 3.768 -0.479 -1.382; H 3.879 -1.027 -2.199; H 2.957 0.044 -1.542; O 3.838 -1.954 -3.694; H 3.841 -2.908 -3.521; H 2.904 -1.742 -3.937; O 1.600 -0.028 3.464; H 1.196 -0.700 2.862; H 2.568 -0.154 3.354; O 1.228 -1.153 -4.201; H 1.291 -0.185 -4.151; H 0.734 -1.392 -3.386; O 5.109 1.108 0.481; H 4.944 0.602 1.308; H 4.771 0.521 -0.232; O -0.266 -1.933 -6.435; H 0.372 -2.292 -7.069; H 0.278 -1.660 -5.662"}, {"species": "[VCl₂(OH)₂(H₂O)₂]⁻", "spin": "triplet", "spins_tried": ["triplet"], "ωB97M-V_⟨S²⟩": 2.01, "coordination_number": 6, "shape": "octahedral", "opposite_each_other": ["Cl and Cl", "H₂O and OH", "H₂O and OH"], "bonds_to_the_centre": [{"donor": "Cl", "B3LYP-D4_lengths_Å": [2.456, 2.46], "ωB97M-V_bond_orders": [0.41, 0.4]}, {"donor": "OH", "B3LYP-D4_lengths_Å": [1.882, 1.884], "ωB97M-V_bond_orders": [0.75, 0.74]}, {"donor": "H₂O", "B3LYP-D4_lengths_Å": [2.193, 2.213], "ωB97M-V_bond_orders": [0.23, 0.22]}], "ωB97M-V_charges_e": {"V": 1.3, "Cl, on average": -0.72, "H₂O, on average": 0.12, "OH, on average": -0.55}, "ωB97M-V_spin_on_the_centre": 1.99, "most_positive_proton": {"on": "O", "ωB97M-V_charge_e": 0.428, "B3LYP-D4_bond_length_Å": 0.971}, "ωB97M-V_levels_eV": {"highest filled": -8.593, "lowest empty": 0.621}, "ωB97M-V_dipole_D": 10.23, "ωB97M-V_SMD_solvation_energy_kJ_per_mol": -316.0, "B3LYP-D4_zero_point_energy_kJ_per_mol": 202.5, "symmetry_number": 2, "searched": {"relaxations by the learned potential": 264, "constitutions ranked by DFT": 14, "forms that DFT began to relax": 12}, "other_forms": [{"form": "[VCl₂(OH)₂(H₂O)]⁻", "spin": "triplet", "shape": "trigonal bipyramidal", "donors": {"Cl": 2, "OH": 2, "H₂O": 1}, "free_energy_above_it_with_no_outer_waters_kJ_per_mol": {"ωB97M-V": -5.9, "PBE0-D3(BJ)": -12.9, "r²SCAN-D4": -8.8, "LC-ωPBE-D3(BJ)": -10.4}}, {"form": "[VCl₂(OH)₂]⁻", "spin": "triplet", "shape": "tetrahedral", "donors": {"Cl": 2, "OH": 2}, "free_energy_above_it_with_no_outer_waters_kJ_per_mol": {"ωB97M-V": 13.3, "PBE0-D3(BJ)": 1.2, "r²SCAN-D4": 12.6, "LC-ωPBE-D3(BJ)": 5.9}}], "B3LYP-D4_harmonic_wavenumbers_cm⁻¹": "85 94 106 108 149 156 179 183 195 212 217 228 256 277 316 337 376 440 450 540 562 582 587 717 730 1564 1566 3740 3741 3768 3771 3817 3818", "B3LYP-D4_atoms_Å": "V 0.000 0.000 0.000; Cl -0.481 2.405 0.138; Cl 0.842 -2.310 0.075; O 0.806 0.159 2.055; O -1.667 -0.496 0.722; O -0.319 -0.042 -1.854; O 2.073 0.609 -0.377; H 0.278 0.736 2.631; H -1.734 -1.457 0.835; H -0.642 0.811 -2.183; H 2.743 0.008 -0.011; H 0.833 -0.703 2.502; H 2.292 1.491 -0.034", "forms_compared_with_outer_waters": {"about": "Each is from its own search, and as DFT left it. Their free energies are by ωB97M-V and the learned potential's vibrations, and are unsure by about 10 kJ/mol. ", "forms": [{"form": "[VCl₂(OH)₂(H₂O)₂]⁻", "spin": "triplet", "shape": "octahedral", "donors": {"Cl": 2, "H₂O": 2, "OH": 2}, "free_energy_kJ_per_mol": 0}, {"form": "[VCl₂(OH)₂(H₂O)]⁻", "spin": "triplet", "shape": "trigonal bipyramidal", "donors": {"Cl": 2, "OH": 2, "H₂O": 1}, "free_energy_kJ_per_mol": 13}]}, "its_clusters_with_outer_waters": [{"hydrogen_bonds_given_to_the_outer_waters": 5, "hydrogen_bonds_taken_from_them": 10, "ωB97M-V_charge_on_them_e": -0.21, "B3LYP-D4_bonds_to_the_centre_Å": {"Cl": [2.484, 2.492], "OH": [1.896, 1.906], "H₂O": [2.142, 2.143]}, "ωB97M-V_chemical_potential_less_that_with_no_outer_waters_kJ_per_mol": -26.5}], "the_first_cluster's_B3LYP-D4_atoms_Å": "V 0.000 0.000 0.000; Cl -0.316 2.447 0.347; Cl 0.462 -2.423 -0.292; O 0.963 -0.059 1.913; O -1.648 -0.395 0.852; O -0.599 0.085 -1.808; O 2.001 0.446 -0.620; H 0.518 0.509 2.595; H -1.841 -1.345 0.850; H -0.691 0.982 -2.176; H 2.665 -0.287 -0.488; H 1.107 -0.959 2.316; H 2.402 1.265 -0.223; O 2.187 1.868 4.981; H 2.182 1.221 5.702; H 1.286 1.817 4.589; O -0.010 2.848 -2.898; H 0.796 2.320 -3.104; H 0.015 2.964 -1.930; O 3.586 -1.694 -0.288; H 3.881 -1.720 0.652; H 2.783 -2.250 -0.309; O 4.217 -1.637 2.414; H 5.059 -1.919 2.803; H 4.112 -0.679 2.631; O 2.197 1.146 -3.352; H 1.744 0.356 -3.721; H 2.228 0.934 -2.394; O -2.603 0.600 3.128; H -2.277 0.205 2.265; H -2.824 -0.160 3.687; O 3.424 0.986 2.655; H 2.593 0.607 2.285; H 3.133 1.308 3.541; O 1.593 -2.532 2.742; H 1.337 -2.882 1.868; H 2.563 -2.373 2.678; O 2.938 2.718 0.525; H 2.022 3.015 0.678; H 3.207 2.289 1.369; O -0.209 1.762 3.550; H -1.121 1.366 3.554; H -0.227 2.387 2.802; O -2.872 -1.290 -2.356; H -2.706 -1.691 -3.222; H -2.039 -0.791 -2.151; O 0.633 -1.165 -3.825; H 1.107 -1.934 -3.475; H 0.153 -0.783 -3.038"}], "run_times": ["a search by a learned potential (OrbMol-v2, with a cheap continuum), with single points and forces by B3LYP-D4 in C-PCM water in PySCF, 2 runs (12 to 13 atoms): 199 to 275 s each on 8 vCPUs (AMD EPYC, Intel Xeon).", "relaxation of the likeliest forms by B3LYP-D4 in C-PCM water, in PySCF, 4 runs (9 to 13 atoms): 389 to 496 s each on 8 vCPUs (AMD EPYC, Intel Xeon).", "a search by a learned potential (OrbMol-v2, with a cheap continuum and a closed-shell stand-in for the centre), with single points and forces by B3LYP-D4 in C-PCM water in PySCF, 2 runs (12 to 13 atoms): 116 to 233 s each on 8 vCPUs (AMD EPYC).", "a search by a learned potential (OrbMol-v2, with a cheap continuum), with single points by B3LYP-D4 in C-PCM water in PySCF (3 atoms): 18 s on 8 vCPUs (AMD EPYC).", "relaxation of the likeliest forms by B3LYP-D4 in C-PCM water, in PySCF (3 atoms): 17 s on 4 vCPUs (AMD EPYC).", "vibrations by B3LYP-D4 in C-PCM water, in PySCF, 4 runs (2 to 7 atoms): 5 to 146 s each on 4 vCPUs (AMD EPYC, Intel Xeon).", "def2-TZVPD single points in PySCF, in four functionals in SMD water, and in ωB97M-V also in C-PCM and a vacuum, 11 runs (2 to 13 atoms): 5 to 1,212 s each on 4 vCPUs (AMD EPYC, Intel Xeon).", "vibrations by B3LYP-D4 in C-PCM water, in PySCF, 4 runs (9 to 13 atoms): 106 to 218 s each on 16 vCPUs (AMD EPYC, Intel Xeon).", "a search of outer waters by a learned potential (OrbMol-v2, with a cheap continuum), 4 runs (45 to 49 atoms): 498 to 815 s each on 32 vCPUs (AMD EPYC, Intel Xeon).", "relaxation with outer waters by B3LYP-D4 in C-PCM water, in PySCF, 8 runs (45 to 49 atoms): 914 to 1,707 s each on 16 vCPUs (AMD EPYC, Intel Xeon).", "a search of outer waters by a learned potential (OrbMol-v2, with a cheap continuum), with a closed-shell stand-in for the centre, 4 runs (45 to 49 atoms): 933 to 1,223 s each on 32 vCPUs (AMD EPYC).", "def2-TZVPD single points in PySCF, in three functionals in SMD water, 4 runs (45 to 49 atoms): 955 to 1,453 s each on 16 vCPUs (AMD EPYC).", "vibrations with outer waters by B3LYP-D4 in C-PCM water, in PySCF, 5 runs (45 to 49 atoms): 1,406 to 1,932 s each on 32 vCPUs (AMD EPYC).", "relaxation by B3LYP-D4 in C-PCM water, in PySCF (2 atoms): 17 s on 4 vCPUs (AMD EPYC)."]}